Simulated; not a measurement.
{"formula": "Co7O2(AsO6)(AsO4)", "space_group": "Imma", "property": "effective masses", "method": {"name": "r²SCAN+U without spin–orbit coupling or phonons, as the bare bands' conductivity masses, averaged over each edge's carriers at 300 K", "program": "The DFT code and BoltzTraP2 26.3.1"}, "notes": ["A carrier's mass is the harmonic mean over directions.", "The distance to the next band is the least at one k-point, among the states within 0.1 eV of the edge.", "The moments are held in their order, which a real crystal may have lost at 300 K. Another order, even of nearly the same energy, can halve or double a heavy mass.", "These masses can depend strongly on the U, and with the same U two codes differed by a quarter in one of our tests. Real carriers in such a crystal may hop as small polarons, which are left out.", "The remaining notes are on the crystal's structure and ground state.", "In our tests on oxides, the gap in r²SCAN with a U missed measured ones by 0.5 eV on average, and was about as often too wide as too narrow.", "r²SCAN+U can choose the wrong magnetic order, or give one to a crystal that really has none."], "caution": "Some of these results are doubtful; see the notes after them.", "values": {"electron_mass_mₑ": 0.42, "electron_masses_by_direction_mₑ": {"along a": 0.41, "along b": 0.41, "along c": 0.43}, "electron_density_of_states_mass_mₑ": 0.41, "effective_density_of_conduction_states_at_300_K_per_cm3": 6.5e+18, "conduction_bottom_at": "Γ", "distance_to_the_next_conduction_band_of_its_spin_eV": 0.82, "hole_mass_mₑ": 16, "hole_masses_by_direction_mₑ": {"along a": 9.4, "along b": 16, "along c": 42}, "hole_density_of_states_mass_mₑ": 9.2, "effective_density_of_valence_states_at_300_K_per_cm3": 7e+20, "valence_top_at": "Γ", "distance_to_the_next_valence_band_of_its_spin_eV": 0.05}, "structure": {"cell": {"a": 5.841, "b": 18.123, "c": 8.5}, "sites": [["Co", "4c", 0.25, 0.25, 0.25], ["Co", "8g", 0.25, 0.0888, 0.25], ["Co", "8h", 0, 0.0718, 0.6284], ["Co", "8h", 0, 0.1643, 0.9784], ["As", "4a", 0, 0, 0], ["As", "4e", 0, 0.25, 0.621], ["O", "8h", 0, 0.0084, 0.2167], ["O", "8h", 0, 0.1692, 0.2189], ["O", "8h", 0, 0.1726, 0.7331], ["O", "8i", 0.2412, 0.25, 0.5085], ["O", "16j", 0.2182, 0.074, 0.9958]], "relaxed_in": "r²SCAN+U (U = 2.3 eV on Co)", "starting_structure": "a calculated one from the Materials Project"}, "ground_state": {"method": "r²SCAN+U", "program": "dft", "energy_above_hull_meV_per_atom": 0, "magnetic_order": "antiferromagnetic"}, "notes_on_the_results": {"on_the_method": {"known_error": "We have no test on magnets or on bands as narrow as its holes', whose masses depend strongly on the functional and the U, and whose real carriers often hop as small polarons."}}, "run_times": {"this_property": ["r²SCAN+U single point with band energies, 8 runs (42 atoms, 96 k-points, spin-polarised): from 78 s (bands at 5 k-points) to 4.4 min (bands at 160 k-points) on 16 vCPUs (AMD EPYC), summing to 27 min.", "BoltzTraP2, band interpolation and Boltzmann transport (42 atoms, 16 bands, 257 irreducible k-points): 19 s on 4 vCPUs (AMD EPYC).", "Together these used 7.3 vCPU-hours."]}}